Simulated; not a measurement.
{"material": "amorphous Ge₄₂Se₅₈", "family": "selector and phase-change alloys", "design": {"base": "Se", "second": "Ge", "second_percent": 42, "third": null, "third_percent": 0, "fourth": null, "fourth_percent": 0}, "nominal_atomic_percent": {"Ge": 42.0, "Se": 58.0}, "method": "One cell of this glass, which learned potentials quenched from the melt and DFT then relaxed. One cell's values scatter about the glass's. The melts were cooled under a load, which was chosen to bring six trial glasses near their measured densities. So fast a quench leaves more disorder than a real glass has, and the composition may really crystallise or unmix. VASP then calculated the cells in r²SCAN+rVV10 at one k-point, without spin. A learned potential proposes how the ions follow a strain or a field, and directions in which it slides are pinned. That can leave one cell's modulus a fifth too high. The moduli are Voigt's averages, an upper bound. Neighbours are counted within 0.4 Å of the sum of their covalent radii but not across four-membered rings, and their means are over the atoms. The mean bond length averages each kind of bond's median. The formation energy is from the elements' crystals and molecules, with no correction. The electrons' responses are plain r²SCAN's. The spectrum is of independent electrons on a finer mesh, with the empty bands raised by HSE06's shift. Tauc's line is fitted where α is 100,000 to 400,000 per cm. The index is at 1550 nm, from that spectrum alone. The index leaves out the defects' absorption, below the Tauc gap or under 0.25 eV in r²SCAN. A nearly gapless cell's index can be a fifth from the others'.", "check_against_measurements": {"summary": "Against measurements on chalcogenide films and glasses, this method's mean error, and its root-mean-square error in a change, were: density 3% low and 4% (32 cases, and 1 with no value); Young's modulus 14% low and 20% (32 cases); index 7% high and 11% (18 cases); dielectric constant κ 4% high and 24% (8 cases, and 2 with no value); Tauc gap 22% low and 29% (27 cases). Over amorphous materials of all sorts, they were 1% high and 2% for 50 bond lengths, and 1% high and 13% for 53 coordination numbers. Between like materials the Tauc gap did no better than predicting no change. There were too few cases to judge dielectric constant κ. No formation energy or thermal conductivity was compared.", "properties": {"density": {"bar": "met", "least_change_taken_as_resolved": "10%"}, "Young's modulus": {"bar": "missed, with an error in a change of 20%, against a bar of 13% and 44% for predicting no change", "least_change_taken_as_resolved": "22%"}, "refractive index": {"bar": "missed, with an error in a change of 11%, against a bar of 3.5% and 22% for predicting no change", "least_change_taken_as_resolved": "13%"}, "mean bond length": {"bar": "missed, with an error in a change of 2.7% among films, against a bar of 2% and 22% for predicting no change", "least_change_taken_as_resolved": "4%"}, "mean coordination number": {"bar": "missed, with an error in a change of 13% (15% among films), against a bar of 10% and 69% for predicting no change", "least_change_taken_as_resolved": "17%"}}, "failed": {"Tauc gap, between like materials": "an error in a change of 29%, against a bar of 9% and 24% for predicting no change"}}, "atoms_in_the_cell": {"Ge": 42, "Se": 58}, "density_g_per_cm3": 4.504, "youngs_modulus_gpa": 20.897, "mean_coordination": 2.84, "mean_bond_length_angstrom": 2.425, "formation_energy_ev_per_atom": -0.171, "static_dielectric_constant": 12.914, "refractive_index": 2.82, "tauc_gap_ev": 1.363, "bulk_modulus_gpa": 15.997, "shear_modulus_gpa": 8.148, "electronic_dielectric_constant": 7.564, "hse06_gap_between_levels_at_gamma_ev": 1.626, "failures": [], "structure_from_the_learned_potential": {"cubic_cell_side_angstrom": 14.041, "positions_angstrom": {"Ge": [[2.583, 0.719, 4.462], [7.211, 2.883, 7.591], [10.221, 13.493, 13.375], [13.449, 6.329, 12.078], [10.377, 1.412, 9.381], [2.802, 3.46, 12.286], [2.357, 8.348, 11.374], [13.659, 2.21, 11.403], [8.603, 11.681, 10.597], [9.727, 12.95, 3.867], [0.587, 13.169, 0.713], [13.769, 4.436, 0.96], [3.799, 11.979, 5.483], [4.711, 8.697, 8.619], [4.207, 6.024, 3.015], [13.829, 7.327, 6.035], [5.905, 5.334, 9.561], [9.905, 9.444, 0.162], [1.631, 4.265, 4.852], [6.574, 9.364, 13.763], [13.263, 10.506, 13.428], [11.033, 12.92, 1.681], [8.103, 4.657, 4.786], [3.081, 0.157, 8.009], [6.292, 4.214, 1.009], [2.916, 0.182, 0.767], [11.238, 5.305, 3.324], [11.063, 12.294, 7.091], [11.175, 4.633, 9.777], [0.466, 11.114, 7.143], [2.861, 13.96, 11.452], [7.292, 11.424, 5.034], [0.853, 5.68, 2.883], [3.145, 10.746, 13.977], [7.251, 6.236, 6.497], [7.235, 8.062, 10.908], [7.623, 5.603, 2.587], [7.887, 1.83, 0.131], [6.203, 1.453, 10.441], [13.29, 8.515, 9.287], [11.405, 1.706, 13.17], [7.272, 9.464, 8.119]], "Se": [[13.122, 14.037, 2.324], [7.354, 13.359, 3.685], [7.18, 3.771, 12.91], [4.134, 5.134, 0.798], [0.846, 5.355, 6.821], [9.701, 6.491, 1.884], [1.109, 10.782, 1.244], [1.36, 7.117, 13.176], [13.345, 12.86, 6.185], [7.788, 13.738, 13.212], [1.028, 2.054, 5.643], [8.411, 8.237, 6.35], [12.045, 5.542, 13.789], [12.985, 7.056, 3.664], [4.344, 8.797, 0.45], [7.237, 2.529, 5.258], [9.991, 2.778, 11.315], [2.866, 11.579, 7.703], [4.774, 13.53, 9.798], [4.533, 12.473, 0.774], [4.02, 4.325, 4.695], [13.681, 4.597, 10.423], [5.041, 2.981, 8.621], [1.155, 9.252, 5.748], [2.376, 7.513, 3.089], [1.972, 2.011, 10.316], [6.425, 10.376, 11.585], [9.258, 9.532, 9.544], [6.374, 2.034, 1.943], [2.355, 10.722, 11.692], [10.477, 0.247, 5.66], [1.442, 7.619, 9.302], [9.965, 2.291, 1.071], [13.5, 10.851, 9.293], [8.042, 0.905, 8.592], [8.277, 4.899, 8.368], [12.001, 7.979, 11.195], [6.161, 7.329, 3.35], [11.645, 2.864, 8.073], [9.465, 10.618, 4.491], [0.793, 2.651, 13.664], [10.394, 4.716, 5.426], [7.185, 11.787, 7.377], [4.499, 7.413, 10.872], [3.054, 1.85, 2.466], [11.755, 10.611, 1.572], [13.516, 12.939, 12.726], [10.357, 11.27, 12.373], [1.979, 12.507, 4.055], [4.618, 0.221, 5.83], [12.529, 3.372, 2.713], [7.584, 7.302, 13.257], [11.987, 7.675, 7.464], [4.13, 1.446, 13.075], [5.014, 6.438, 7.453], [5.182, 10.301, 4.551], [7.925, 10.452, 1.28], [11.199, 13.316, 9.545]]}}, "structure_relaxed_by_dft": {"cubic_cell_side_angstrom": 14.117, "positions_angstrom": {"Ge": [[2.62, 0.747, 4.342], [7.322, 2.979, 7.734], [10.416, 13.516, 13.418], [13.341, 6.122, 12.341], [10.429, 1.388, 9.309], [2.57, 3.869, 11.422], [2.319, 8.038, 11.67], [13.913, 2.111, 10.726], [8.86, 12.116, 10.533], [9.87, 12.99, 3.747], [0.669, 13.028, 0.933], [13.813, 4.024, 1.19], [3.804, 12.151, 5.586], [5.013, 8.716, 9.434], [4.099, 5.992, 3.023], [13.746, 7.212, 6.207], [5.874, 5.311, 9.787], [9.988, 9.434, 0.041], [1.432, 4.291, 4.759], [6.591, 9.469, 13.778], [13.488, 10.393, 13.529], [11.201, 12.887, 1.625], [7.998, 4.856, 4.971], [2.883, 0.06, 8.503], [6.461, 4.29, 1.041], [2.814, 0.089, 0.548], [11.176, 5.551, 3.618], [11.089, 12.147, 7.0], [11.21, 4.589, 9.788], [0.593, 10.9, 7.304], [2.631, 0.66, 12.197], [7.347, 11.688, 4.907], [0.57, 5.772, 2.863], [3.165, 10.629, 0.022], [7.211, 6.416, 6.714], [7.181, 8.847, 10.773], [7.588, 5.731, 2.735], [8.209, 1.906, 0.111], [6.037, 1.487, 10.649], [13.413, 8.389, 9.539], [11.73, 1.58, 13.038], [7.131, 9.79, 7.828]], "Se": [[13.218, 13.952, 2.441], [7.546, 13.595, 3.549], [7.65, 4.0, 13.124], [4.243, 5.068, 0.829], [0.516, 5.127, 6.819], [9.675, 6.656, 2.085], [1.149, 10.587, 1.369], [1.155, 6.95, 13.453], [13.442, 12.541, 6.239], [7.98, 13.877, 13.277], [0.9, 2.012, 5.372], [8.412, 8.366, 6.263], [12.016, 5.212, 14.02], [12.915, 7.294, 3.879], [4.485, 8.765, 0.595], [7.226, 2.691, 5.382], [10.111, 2.668, 11.319], [3.008, 11.303, 7.703], [4.847, 13.622, 9.788], [4.489, 12.471, 0.65], [3.847, 4.391, 4.77], [13.667, 4.682, 10.427], [5.134, 3.061, 8.71], [1.276, 8.902, 6.139], [2.288, 7.494, 2.995], [1.961, 2.431, 9.4], [6.273, 10.855, 11.863], [9.086, 9.749, 9.493], [6.622, 2.084, 1.873], [2.3, 10.432, 11.889], [10.794, 0.078, 5.556], [1.481, 7.464, 9.534], [10.37, 2.123, 0.981], [13.633, 10.73, 9.448], [8.283, 0.944, 8.408], [8.342, 5.037, 8.504], [12.026, 7.894, 11.41], [6.0, 7.354, 3.49], [11.817, 2.809, 8.086], [9.444, 10.671, 4.367], [0.991, 2.487, 12.901], [10.263, 5.081, 5.72], [7.37, 12.141, 7.211], [4.428, 7.026, 11.462], [3.118, 1.757, 2.271], [11.807, 10.535, 1.524], [13.712, 12.826, 12.955], [10.436, 11.312, 12.346], [2.021, 12.578, 4.085], [4.483, 0.32, 5.903], [12.376, 3.599, 3.188], [7.772, 7.625, 12.783], [12.009, 7.615, 7.75], [4.413, 2.402, 12.403], [5.049, 6.703, 7.796], [5.252, 10.573, 4.526], [8.021, 10.303, 1.303], [11.164, 13.275, 9.524]]}}, "run_times": ["melt and quench on a learned NEP in LAMMPS, and an anneal on PET-MAD-S 1.6, 6 runs (100 atoms): 879 to 1,271 s each on 4 vCPUs (AMD EPYC).", "r²SCAN+rVV10 relaxation in VASP, 6 runs (100 atoms): 599 to 1,491 s each on 16 vCPUs (AMD EPYC, Intel Xeon).", "r²SCAN response to a field in VASP, 4 runs (100 atoms): 952 to 1,137 s each on 16 vCPUs (Intel Xeon).", "r²SCAN+rVV10 force constants in VASP, 4 runs (100 atoms): 426 to 960 s each on 16 vCPUs (AMD EPYC, Intel Xeon).", "r²SCAN+rVV10 elastic constants in VASP, 6 runs (100 atoms): 595 to 1,159 s each on 16 vCPUs (AMD EPYC, Intel Xeon).", "HSE06 levels in VASP, 4 runs (100 atoms): 144 to 221 s each on 16 vCPUs (AMD EPYC, Intel Xeon).", "r²SCAN optical spectrum in VASP, 4 runs (100 atoms): 330 to 411 s each on 16 vCPUs (Intel Xeon)."]}